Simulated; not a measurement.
{"material": "amorphous Ge₄₉Sn₁₃Se₃₈", "family": "infrared chalcogenide glasses", "design": {"base": "Ge", "second": "Se", "second_percent": 38, "third": "Sn", "third_percent": 13, "fourth": null, "fourth_percent": 0}, "nominal_atomic_percent": {"Ge": 49.0, "Se": 38.0, "Sn": 13.0}, "method": "One cell of this glass, which learned potentials quenched from the melt and DFT then relaxed. One cell's values scatter about the glass's. The melts were cooled under a load, which was chosen to bring six trial glasses near their measured densities. So fast a quench leaves more disorder than a real glass has, and the composition may really crystallise or unmix. VASP then calculated the cells in r²SCAN+rVV10 at one k-point, without spin. A cell counts as relaxed if no force is over 0.15 eV/Å. A learned potential proposes how the ions follow a strain or a field, and directions in which it slides are pinned. That can leave one cell's modulus a fifth too high. The moduli are Voigt's averages, an upper bound. Neighbours are counted within 0.4 Å of the sum of their covalent radii but not across four-membered rings, and their means are over the atoms. The mean bond length averages each kind of bond's median. The formation energy is from the elements' crystals and molecules, whose runs had their own cutoff and k-meshes, with no correction. The electrons' responses are plain r²SCAN's. The spectrum is of independent electrons on a finer mesh, with the empty bands raised by HSE06's shift. Tauc's line is fitted where α is 100,000 to 400,000 per cm. The index is at 1550 nm, from that spectrum alone. The index leaves out the defects' absorption, below the Tauc gap or under 0.25 eV in r²SCAN. A nearly gapless cell's index can be a fifth from the others'.", "check_against_measurements": {"summary": "Against measurements on chalcogenide films and glasses, this method's mean error, and its root-mean-square error in a change, were: density 3% low and 4% (32 cases, and 1 with no value); Young's modulus 14% low and 20% (32 cases); index 7% high and 11% (18 cases); dielectric constant κ 4% high and 24% (8 cases, and 2 with no value); Tauc gap 22% low and 29% (27 cases). Over amorphous materials of all sorts, they were 1% high and 2% for 50 bond lengths, and 1% high and 13% for 53 coordination numbers. Between like materials the Tauc gap did no better than predicting no change. There were too few cases to judge dielectric constant κ. No formation energy or thermal conductivity was compared.", "properties": {"density": {"bar": "met", "least_change_taken_as_resolved": "10%"}, "Young's modulus": {"bar": "missed, with an error in a change of 20%, against a bar of 13% and 44% for predicting no change", "least_change_taken_as_resolved": "22%"}, "refractive index": {"bar": "missed, with an error in a change of 11%, against a bar of 3.5% and 22% for predicting no change", "least_change_taken_as_resolved": "13%"}, "mean bond length": {"bar": "missed, with an error in a change of 2.7% among films, against a bar of 2% and 22% for predicting no change", "least_change_taken_as_resolved": "4%"}, "mean coordination number": {"bar": "missed, with an error in a change of 13% (15% among films), against a bar of 10% and 69% for predicting no change", "least_change_taken_as_resolved": "17%"}}, "failed": {"Tauc gap, between like materials": "an error in a change of 29%, against a bar of 9% and 24% for predicting no change"}}, "atoms_in_the_cell": {"Ge": 49, "Se": 38, "Sn": 13}, "density_g_per_cm3": 5.117, "youngs_modulus_gpa": 44.292, "mean_coordination": 3.3, "mean_bond_length_angstrom": 2.557, "formation_energy_ev_per_atom": -0.102, "static_dielectric_constant": 25.848, "refractive_index": 4.11, "tauc_gap_ev": 0.624, "bulk_modulus_gpa": 31.08, "shear_modulus_gpa": 17.542, "electronic_dielectric_constant": 14.522, "hse06_gap_between_levels_at_gamma_ev": 0.853, "failures": [], "structure_from_the_learned_potential": {"cubic_cell_side_angstrom": 13.721, "positions_angstrom": {"Ge": [[8.871, 9.538, 11.719], [0.16, 8.786, 6.432], [10.687, 3.535, 13.188], [4.807, 1.552, 2.625], [12.78, 3.439, 7.382], [9.454, 11.679, 10.641], [8.373, 1.222, 8.3], [2.74, 3.812, 0.035], [12.986, 6.655, 9.326], [10.943, 13.56, 11.357], [1.97, 4.36, 10.023], [10.628, 7.795, 11.174], [1.935, 12.646, 0.223], [2.664, 3.953, 5.664], [4.814, 9.239, 12.692], [10.009, 7.72, 1.285], [3.046, 13.615, 2.303], [13.149, 13.122, 12.719], [4.904, 1.175, 12.193], [13.676, 9.606, 0.499], [5.89, 1.637, 8.331], [11.29, 6.736, 5.255], [8.453, 11.894, 1.687], [3.313, 5.26, 11.86], [5.877, 10.551, 6.61], [13.031, 6.427, 0.155], [7.806, 8.876, 4.147], [4.218, 6.875, 6.75], [5.952, 10.7, 9.163], [12.364, 8.071, 1.871], [1.864, 11.814, 8.808], [6.2, 2.99, 13.232], [4.624, 2.54, 4.877], [2.463, 5.325, 7.776], [8.051, 1.781, 0.494], [4.463, 0.439, 9.895], [7.052, 0.368, 2.318], [9.452, 1.564, 12.217], [3.856, 11.512, 12.6], [3.942, 11.759, 10.123], [13.039, 8.793, 10.838], [10.729, 6.11, 13.074], [6.497, 8.736, 0.646], [3.103, 7.463, 12.853], [6.559, 9.044, 10.891], [0.768, 7.971, 12.629], [4.742, 3.599, 1.356], [8.72, 9.698, 0.444], [8.829, 3.447, 4.721]], "Se": [[11.234, 13.04, 5.508], [5.111, 3.891, 8.751], [3.168, 6.161, 4.659], [1.032, 0.681, 3.555], [7.308, 12.553, 10.023], [5.762, 9.069, 2.949], [12.298, 10.748, 12.594], [11.372, 9.074, 6.17], [9.002, 3.399, 7.27], [13.411, 4.696, 10.746], [2.551, 1.599, 12.762], [6.408, 4.168, 4.834], [3.986, 12.032, 3.911], [5.63, 12.953, 13.429], [10.369, 10.88, 8.584], [8.863, 10.982, 3.957], [0.695, 9.663, 9.002], [8.101, 2.453, 10.473], [9.452, 3.406, 1.594], [6.928, 6.834, 9.995], [5.058, 0.683, 6.276], [10.573, 12.873, 1.203], [11.211, 0.828, 9.181], [7.521, 8.661, 6.459], [2.876, 7.025, 1.449], [0.615, 10.98, 5.343], [0.976, 11.132, 1.917], [0.615, 13.285, 10.443], [3.684, 9.244, 6.789], [10.533, 6.642, 9.022], [12.136, 3.332, 5.049], [13.314, 7.134, 3.843], [0.917, 1.806, 7.368], [6.854, 6.404, 0.199], [8.492, 0.985, 4.261], [0.044, 5.773, 7.118], [12.722, 2.404, 0.1], [9.1, 6.956, 3.445]], "Sn": [[0.744, 3.311, 3.898], [11.029, 1.177, 2.922], [5.233, 5.983, 2.55], [8.847, 12.44, 6.787], [2.587, 9.664, 3.895], [2.3, 13.226, 5.932], [2.123, 1.706, 9.813], [5.913, 5.079, 11.62], [10.826, 3.692, 9.455], [12.555, 12.544, 7.878], [11.822, 10.767, 4.0], [6.755, 5.583, 7.301], [0.439, 4.301, 1.189]]}}, "structure_relaxed_by_dft": {"cubic_cell_side_angstrom": 13.802, "positions_angstrom": {"Ge": [[8.967, 9.505, 11.668], [0.07, 8.952, 6.658], [10.694, 3.543, 13.231], [4.807, 1.606, 2.591], [12.811, 3.491, 7.517], [9.485, 11.693, 10.617], [8.391, 1.176, 8.358], [2.802, 3.866, 0.008], [13.141, 6.556, 9.424], [10.89, 13.552, 11.561], [2.065, 4.296, 10.049], [10.73, 7.785, 11.162], [1.875, 12.738, 0.143], [2.701, 3.948, 5.608], [4.972, 9.312, 12.677], [10.142, 7.676, 1.232], [3.012, 13.722, 2.283], [12.672, 13.055, 13.322], [4.935, 1.214, 12.23], [13.708, 9.623, 0.603], [5.902, 1.586, 8.312], [11.126, 6.872, 5.316], [8.583, 11.991, 1.395], [3.367, 5.318, 11.896], [5.799, 10.584, 6.589], [13.248, 6.414, 0.109], [7.88, 9.066, 4.062], [4.276, 6.842, 6.733], [6.005, 10.691, 9.135], [12.49, 7.928, 1.896], [1.884, 11.935, 8.92], [6.211, 3.005, 13.371], [4.663, 2.544, 4.851], [2.57, 5.199, 7.788], [8.044, 1.781, 0.617], [4.453, 0.431, 9.915], [7.034, 0.299, 2.401], [9.41, 1.511, 12.387], [3.902, 11.565, 12.675], [4.012, 11.77, 10.185], [13.146, 8.663, 10.868], [10.932, 6.119, 13.111], [6.685, 8.859, 0.559], [3.194, 7.548, 12.899], [6.67, 8.984, 10.844], [0.84, 8.102, 12.737], [4.759, 3.732, 1.405], [9.011, 9.716, 0.325], [8.919, 3.547, 4.779]], "Se": [[11.333, 13.21, 5.538], [5.192, 3.849, 8.661], [3.115, 6.17, 4.654], [0.97, 0.653, 3.597], [7.321, 12.545, 10.075], [5.862, 9.343, 2.824], [12.133, 10.631, 12.888], [11.353, 9.236, 6.122], [9.057, 3.39, 7.374], [13.554, 4.58, 10.783], [2.56, 1.656, 12.823], [6.45, 4.179, 4.836], [3.913, 12.123, 3.955], [5.653, 13.091, 13.482], [10.482, 11.167, 8.519], [9.005, 11.122, 3.761], [0.147, 10.1, 9.07], [8.071, 2.337, 10.589], [9.482, 3.508, 1.596], [6.989, 6.707, 10.029], [5.207, 0.642, 6.192], [10.866, 13.007, 1.405], [11.435, 0.948, 9.535], [7.552, 8.796, 6.377], [2.951, 7.178, 1.419], [0.632, 11.061, 5.481], [1.063, 11.157, 1.916], [0.762, 13.265, 10.676], [3.658, 9.184, 6.848], [10.722, 6.667, 8.986], [12.2, 3.459, 5.132], [13.207, 6.968, 3.921], [0.79, 1.796, 7.461], [7.016, 6.457, 0.265], [8.575, 1.097, 4.263], [0.142, 5.791, 7.225], [12.767, 2.439, 0.011], [9.122, 7.044, 3.441]], "Sn": [[0.711, 3.274, 3.922], [11.104, 1.338, 3.095], [5.29, 6.141, 2.632], [8.909, 12.583, 6.732], [2.535, 9.711, 3.953], [2.353, 13.312, 5.978], [2.073, 1.62, 9.905], [6.002, 5.206, 11.92], [10.739, 3.687, 9.604], [12.732, 12.891, 7.972], [11.947, 10.951, 3.998], [6.846, 5.599, 7.262], [0.466, 4.232, 1.141]]}}, "run_times": ["melt and quench on a learned NEP in LAMMPS, and an anneal on PET-MAD-S 1.6, 6 runs (100 atoms): 1,205 to 1,293 s each on 4 vCPUs (AMD EPYC).", "r²SCAN+rVV10 relaxation in VASP, 6 runs (100 atoms): 621 to 1,909 s each on 16 vCPUs (AMD EPYC).", "r²SCAN response to a field in VASP, with no result: 6,407 s on 16 vCPUs (AMD EPYC).", "r²SCAN+rVV10 elastic constants in VASP, 6 runs (100 atoms): 615 to 1,274 s each on 16 vCPUs (AMD EPYC, Intel Xeon).", "HSE06 levels in VASP, 4 runs (100 atoms): 104 to 370 s each on 16 vCPUs (AMD EPYC, Intel Xeon).", "r²SCAN optical spectrum in VASP, 4 runs (100 atoms): 383 to 611 s each on 16 vCPUs (AMD EPYC).", "r²SCAN response to a field in VASP, 3 runs (100 atoms): 1,955 to 3,421 s each on 16 vCPUs (AMD EPYC).", "r²SCAN+rVV10 force constants in VASP, 3 runs (100 atoms): 428 to 676 s each on 16 vCPUs (AMD EPYC)."]}